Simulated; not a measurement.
{"formula": "YHf2N3", "space_group": "P-3m1", "property": "electron–phonon coupling and superconductivity", "method": {"name": "Harmonic phonons and their coupling to the electrons by linear response in PBEsol, with spin–orbit coupling, and then the isotropic Eliashberg equations, with an assumed μ* of 0.13, the conventional value (arXiv:cond-mat/9604124), which we take at the phonons' root mean square energy", "program": "dft", "known_error": "In our tests on 11 heavy superconductors it gave 0.4 to 3.4 times the measured transition temperatures, and typically 0.8 times."}, "notes": ["The mesh of phonons stands for a supercell 14 Å wide. The electrons' smearing of 0.4 eV, with which the phonons were calculated, can hide a weak charge-density wave. For the sums over the Fermi surface, the phonons and their coupling were interpolated onto a much denser mesh.", "Our own script gets the gap at 0 K, which is Δ and not 2Δ, from the isotropic transition by Mitrović's fit, the coherence length from that gap, and the penetration depth from λ and the plasma energy, as means over directions for a crystal without defects.", "It's in PBEsol since we don't run r²SCAN's linear response with spin–orbit coupling."], "caution": "Some of these results are doubtful; see the notes after them.", "structure": {"cell": {"a": 3.262, "c": 8.09}, "sites": [["Y", "1a", 0, 0, 0], ["Hf", "2d", "1/3", "2/3", 0.3379], ["N", "1b", 0, 0, 0.5], ["N", "2d", "1/3", "2/3", 0.8121]], "relaxed_in": "r²SCAN", "starting_structure": "a calculated one from the Open Quantum Materials Database"}, "values": {"electron_phonon_coupling_lambda": 0.53, "lambda_by_the_element_that_moves": {"Y": 0.08, "Hf": 0.22, "N": 0.22}, "three_lowest_branches_share_of_lambda_percent": 18, "most_strongly_coupled_share_of_the_zone_that_gives_half_of_lambda_percent": 44, "superconducting_temperature_K": 2.8, "superconducting_temperature_at_other_mu_star_K": {"0.10": 4.6, "0.16": 1.5}, "superconducting_temperature_anisotropic_K": 2.9, "superconducting_temperature_by_mcmillans_formula_K": 3.3, "superconducting_temperature_by_allen_and_dynes_formula_K": 3.4, "superconducting_gap_meV": 0.42, "gap_spread_percent": 40, "london_penetration_depth_nm": 36, "coherence_length_nm": 300, "sommerfeld_coefficient_with_phonon_enhancement_mJ_per_K2_per_mol_of_formula_units": 5.5, "states_of_both_spins_at_fermi_level_per_eV_per_atom": 0.25, "plasma_energy_eV": 6.8, "root_mean_square_fermi_speed_1e6_m_per_s": 0.93, "coupling_weighted_logarithmic_mean_phonon_energy_meV": 31, "coupling_weighted_root_mean_square_phonon_energy_meV": 42, "lambda_times_mean_square_phonon_energy_meV2": 940, "phonon_energy_below_which_half_of_lambda_lies_meV": 26, "highest_phonon_energy_meV": 67}, "ground_state": {"method": "r²SCAN", "program": "dft", "energy_above_hull_meV_per_atom": 16, "magnetic_order": "none"}, "notes_on_the_results": {"notes": ["The values aren't for the structure given, but for the one to which it relaxes again in PBEsol without spin–orbit coupling, where its volume is 1.9% smaller.", "The anisotropic transition temperature is from equations that let the gap vary over the Fermi surface, and follow the density of states away from the Fermi level. At a quarter of that temperature, the middle 90% of the states at the Fermi level have gaps of 0.34 to 0.51 meV, a spread of 40% of their mean.", "With an eighth of the points on the mesh for the Fermi surface, λ comes out within 1%, and the transition within 0.1 K. The full mesh's density of states is within 3% of the converged one. The phonons' own mesh wasn't refined. At q = (0, 0, 0.5) and q = (0.5, 0, 0.5) in the reciprocal axes of the cell that is given, where a distortion would double the primitive cell, the phonons are merely interpolated, so an instability there could be missed."]}, "run_times": {"this_property": ["PBEsol single point, 2 runs (6 atoms): 3 s (144 k-points) and 6 s (1,125 k-points) on 4 vCPUs.", "PBEsol relaxation (6 atoms, 576 k-points, 6 steps): 11 s on 4 vCPUs (Intel Xeon 6975P-C).", "PBEsol+SOC DFPT electron–phonon coupling with its ground state, Boltzmann resistivity and Eliashberg equations (6 atoms, 288 k-points, 36-point q-mesh, 7,776-point fine k- and q-mesh): 2.6 h on 60 vCPUs (Intel Xeon).", "Together these used 156 vCPU-hours."]}}